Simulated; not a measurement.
{"material": "amorphous La₀.₉Zr₀.₁O₁.₅₅ on 4H-SiC", "family": "amorphous insulators on GaN and silicon carbide", "design": {"channel": "4H-SiC", "host": "La", "guest": "Zr", "share": 0.1, "nitrogen": 0}, "what": "one periodic stack of amorphous La₀.₉Zr₀.₁O₁.₅₅ and 4H-SiC(0001), with two interfaces", "formula": "La30Zr3C120H24O63Si120", "method": "Quenched from the melt with the learned potential PET-MAD, and partly relaxed in r²SCAN with the channel's inner planes held. The barriers use this stack's line-up, HSE06 edges for the channel, and dielectric-dependent PBE0 edges for the vibrating glass. The channel is two mirrored halves, whose backs are capped with hydrogen and face each other across a gap.", "check_against_measurements": {"summary": "Barriers for holes were compared with 18 photoemission values from three groups, mostly of simple oxides on GaN. A change of insulator within one group's values was 0.63 eV off, against 1.03 eV for predicting no change, but among the metal oxides alone it was hardly better than predicting no change. Barriers for electrons failed the same check (1.6 eV off, no better than no change), and oxynitrides, the interface's own dipole and the other properties are unchecked.", "properties": {"barrier for holes": {"bar": "missed, with an error in a change of 0.63 eV, where 0.5 was allowed and predicting no change gives 1.03", "least_change_taken_as_resolved": "0.65 eV"}}, "failed": {"barrier for electrons": "an error in a change of 1.63 eV, against a bar of 0.50 and 1.60 for predicting no change"}}, "known_limit": "Against 12 measured cases on GaN and SiC, ten of this method's conduction edges were within about 0.8 eV, as often high as low. MgO's was about 3 eV too low, and that of an oxide of Al and Ti 1.5 eV too high. So a change in the barrier for electrons between insulators was no better than predicting none.", "caveats": ["By our own rule, a cell is partly crystallised if its cations' strongest Bragg peak is over half a perfect crystal's. Glassy ones have 0.15 to 0.4 of it, and some lie between.", "The hybrid's gaps of these glasses can miss those of real films by about 2 eV either way. Silica's is 9.9 eV against a measured 8.9 (Afanas'ev and Stesmans, 2000), and MgO's barriers on GaN are 2.3 eV for holes and 0.1 for electrons, against a measured 1.2 and 2.8 (Supardan and colleagues, 2019)."], "quench_ps": 13.8, "partly_crystallised": false, "strongest_bragg_peak_of_the_cations": 0.496, "barriers_ev": {"electrons": 0.625, "holes": 1.352}, "r2scan_gap_at_one_k_point_ev": 0.922, "largest_force_left_ev_angstrom": 0.131, "structure_from_learned_potential": {"lattice_angstrom": [[9.228, 5.328, 0.0], [-9.228, 5.328, 0.0], [0.0, 0.0, 46.231]], "sites_fractional": [["Si", 0.9952, 0.4959, 0.5937], ["Si", 0.168, 0.8359, 0.5928], ["Si", 0.0039, 0.0007, 0.594], ["Si", 0.1574, 0.3287, 0.5925], ["Si", 0.3323, 0.6657, 0.5957], ["Si", 0.3348, 0.1768, 0.5926], ["Si", 0.5136, 0.507, 0.5934], ["Si", 0.6692, 0.8376, 0.5957], ["Si", 0.4982, 0.0063, 0.5949], ["Si", 0.6675, 0.3361, 0.5887], ["Si", 0.8393, 0.6714, 0.5936], ["Si", 0.8289, 0.1689, 0.5929], ["C", 0.1661, 0.6652, 0.5804], ["C", 0.3339, 0.0058, 0.5798], ["C", 0.1654, 0.1677, 0.5787], ["C", 0.3353, 0.499, 0.5815], ["C", 0.4994, 0.836, 0.5817], ["C", 0.5022, 0.3382, 0.5781], ["C", 0.6729, 0.6743, 0.5797], ["C", 0.8349, 0.0026, 0.5806], ["C", 0.6638, 0.1663, 0.5784], ["C", 0.8348, 0.5038, 0.5786], ["C", 0.0025, 0.8356, 0.5789], ["C", 0.9956, 0.3329, 0.5784], ["Si", 0.1667, 0.6661, 0.5391], ["Si", 0.3335, 0.0009, 0.5388], ["Si", 0.166, 0.1663, 0.5383], ["Si", 0.3339, 0.5001, 0.5394], ["Si", 0.4998, 0.8337, 0.5397], ["Si", 0.5003, 0.3342, 0.5377], ["Si", 0.6679, 0.6686, 0.5388], ["Si", 0.8335, 0.0001, 0.5392], ["Si", 0.6659, 0.1663, 0.5379], ["Si", 0.8336, 0.5007, 0.538], ["Si", 0.0003, 0.8338, 0.5385], ["Si", 0.9991, 0.3331, 0.5382], ["C", 0.1667, 0.5, 0.5248], ["C", 0.3333, 0.8333, 0.5248], ["C", 0.1667, 1.0, 0.5248], ["C", 0.3333, 0.3333, 0.5248], ["C", 0.5, 0.6667, 0.5248], ["C", 0.5, 0.1667, 0.5248], ["C", 0.6667, 0.5, 0.5248], ["C", 0.8333, 0.8333, 0.5248], ["C", 0.6667, 1.0, 0.5248], ["C", 0.8333, 0.3333, 0.5248], ["C", 0.0, 0.6667, 0.5248], ["C", 0.0, 0.1667, 0.5248], ["Si", 0.1667, 0.5, 0.4838], ["Si", 0.3333, 0.8333, 0.4838], ["Si", 0.1667, 1.0, 0.4838], ["Si", 0.3333, 0.3333, 0.4838], ["Si", 0.5, 0.6667, 0.4838], ["Si", 0.5, 0.1667, 0.4838], ["Si", 0.6667, 0.5, 0.4838], ["Si", 0.8333, 0.8333, 0.4838], ["Si", 0.6667, 1.0, 0.4838], ["Si", 0.8333, 0.3333, 0.4838], ["Si", 0.0, 0.6667, 0.4838], ["Si", 0.0, 0.1667, 0.4838], ["C", 0.1667, 0.6667, 0.4702], ["C", 0.3333, 0.0, 0.4702], ["C", 0.1667, 0.1667, 0.4702], ["C", 0.3333, 0.5, 0.4702], ["C", 0.5, 0.8333, 0.4702], ["C", 0.5, 0.3333, 0.4702], ["C", 0.6667, 0.6667, 0.4702], ["C", 0.8333, 0.0, 0.4702], ["C", 0.6667, 0.1667, 0.4702], ["C", 0.8333, 0.5, 0.4702], ["C", 0.0, 0.8333, 0.4702], ["C", 0.0, 0.3333, 0.4702], ["Si", 0.1667, 0.6667, 0.4294], ["Si", 0.3333, 0.0, 0.4294], ["Si", 0.1667, 0.1667, 0.4294], ["Si", 0.3333, 0.5, 0.4294], ["Si", 0.5, 0.8333, 0.4294], ["Si", 0.5, 0.3333, 0.4294], ["Si", 0.6667, 0.6667, 0.4294], ["Si", 0.8333, 0.0, 0.4294], ["Si", 0.6667, 0.1667, 0.4294], ["Si", 0.8333, 0.5, 0.4294], ["Si", 0.0, 0.8333, 0.4294], ["Si", 0.0, 0.3333, 0.4294], ["C", 1.0, 0.5, 0.4159], ["C", 0.1667, 0.8333, 0.4159], ["C", 0.0, 0.0, 0.4159], ["C", 0.1667, 0.3333, 0.4159], ["C", 0.3333, 0.6667, 0.4159], ["C", 0.3333, 0.1667, 0.4159], ["C", 0.5, 0.5, 0.4159], ["C", 0.6667, 0.8333, 0.4159], ["C", 0.5, 1.0, 0.4159], ["C", 0.6667, 0.3333, 0.4159], ["C", 0.8333, 0.6667, 0.4159], ["C", 0.8333, 0.1667, 0.4159], ["Si", 1.0, 0.5, 0.3749], ["Si", 0.1667, 0.8333, 0.3749], ["Si", 0.0, 0.0, 0.3749], ["Si", 0.1667, 0.3333, 0.3749], ["Si", 0.3333, 0.6667, 0.3749], ["Si", 0.3333, 0.1667, 0.3749], ["Si", 0.5, 0.5, 0.3749], ["Si", 0.6667, 0.8333, 0.3749], ["Si", 0.5, 1.0, 0.3749], ["Si", 0.6667, 0.3333, 0.3749], ["Si", 0.8333, 0.6667, 0.3749], ["Si", 0.8333, 0.1667, 0.3749], ["C", 0.1667, 0.6667, 0.3613], ["C", 0.3333, 0.0, 0.3613], ["C", 0.1667, 0.1667, 0.3613], ["C", 0.3333, 0.5, 0.3613], ["C", 0.5, 0.8333, 0.3613], ["C", 0.5, 0.3333, 0.3613], ["C", 0.6667, 0.6667, 0.3613], ["C", 0.8333, 0.0, 0.3613], ["C", 0.6667, 0.1667, 0.3613], ["C", 0.8333, 0.5, 0.3613], ["C", 0.0, 0.8333, 0.3613], ["C", 0.0, 0.3333, 0.3613], ["H", 0.1667, 0.6667, 0.3381], ["H", 0.3333, 0.0, 0.3381], ["H", 0.1667, 0.1667, 0.3381], ["H", 0.3333, 0.5, 0.3381], ["H", 0.5, 0.8333, 0.3381], ["H", 0.5, 0.3333, 0.3381], ["H", 0.6667, 0.6667, 0.3381], ["H", 0.8333, 0.0, 0.3381], ["H", 0.6667, 0.1667, 0.3381], ["H", 0.8333, 0.5, 0.3381], ["H", 0.0, 0.8333, 0.3381], ["H", 0.0, 0.3333, 0.3381], ["Si", 0.9959, 0.4996, 0.9998], ["Si", 0.1709, 0.8399, 0.9994], ["Si", 0.0039, 0.0023, 0.0004], ["Si", 0.1614, 0.3315, 0.0009], ["Si", 0.3269, 0.6636, 0.9993], ["Si", 0.3323, 0.1693, 0.9999], ["Si", 0.4984, 0.5026, 0.9979], ["Si", 0.6714, 0.8355, 0.9993], ["Si", 0.5044, 0.996, 0.0004], ["Si", 0.6647, 0.3324, 0.9982], ["Si", 0.8345, 0.6692, 0.9985], ["Si", 0.8338, 0.1671, 0.0046], ["C", 0.1636, 0.6677, 0.0132], ["C", 0.3385, 0.0035, 0.0134], ["C", 0.1668, 0.1678, 0.0145], ["C", 0.3312, 0.4992, 0.0129], ["C", 0.4999, 0.8284, 0.0134], ["C", 0.5007, 0.3364, 0.0125], ["C", 0.6672, 0.6673, 0.0127], ["C", 0.8352, 0.0, 0.0144], ["C", 0.6655, 0.1676, 0.014], ["C", 0.8299, 0.5, 0.0127], ["C", 0.0009, 0.8339, 0.0134], ["C", 0.999, 0.3365, 0.0151], ["Si", 0.166, 0.6669, 0.0541], ["Si", 0.3343, 0.0006, 0.0542], ["Si", 0.1669, 0.1668, 0.0547], ["Si", 0.3334, 0.5, 0.054], ["Si", 0.4997, 0.8319, 0.0542], ["Si", 0.5005, 0.3343, 0.0537], ["Si", 0.6666, 0.6664, 0.0538], ["Si", 0.8335, 0.9998, 0.055], ["Si", 0.6664, 0.1672, 0.0548], ["Si", 0.8324, 0.5002, 0.0539], ["Si", 0.0, 0.833, 0.0542], ["Si", 0.9997, 0.334, 0.0553], ["C", 0.1667, 0.5, 0.068], ["C", 0.3333, 0.8333, 0.068], ["C", 0.1667, 1.0, 0.068], ["C", 0.3333, 0.3333, 0.068], ["C", 0.5, 0.6667, 0.068], ["C", 0.5, 0.1667, 0.068], ["C", 0.6667, 0.5, 0.068], ["C", 0.8333, 0.8333, 0.068], ["C", 0.6667, 1.0, 0.068], ["C", 0.8333, 0.3333, 0.068], ["C", 0.0, 0.6667, 0.068], ["C", 0.0, 0.1667, 0.068], ["Si", 0.1667, 0.5, 0.1089], ["Si", 0.3333, 0.8333, 0.1089], ["Si", 0.1667, 1.0, 0.1089], ["Si", 0.3333, 0.3333, 0.1089], ["Si", 0.5, 0.6667, 0.1089], ["Si", 0.5, 0.1667, 0.1089], ["Si", 0.6667, 0.5, 0.1089], ["Si", 0.8333, 0.8333, 0.1089], ["Si", 0.6667, 1.0, 0.1089], ["Si", 0.8333, 0.3333, 0.1089], ["Si", 0.0, 0.6667, 0.1089], ["Si", 0.0, 0.1667, 0.1089], ["C", 0.1667, 0.6667, 0.1226], ["C", 0.3333, 0.0, 0.1226], ["C", 0.1667, 0.1667, 0.1226], ["C", 0.3333, 0.5, 0.1226], ["C", 0.5, 0.8333, 0.1226], ["C", 0.5, 0.3333, 0.1226], ["C", 0.6667, 0.6667, 0.1226], ["C", 0.8333, 0.0, 0.1226], ["C", 0.6667, 0.1667, 0.1226], ["C", 0.8333, 0.5, 0.1226], ["C", 0.0, 0.8333, 0.1226], ["C", 0.0, 0.3333, 0.1226], ["Si", 0.1667, 0.6667, 0.1634], ["Si", 0.3333, 0.0, 0.1634], ["Si", 0.1667, 0.1667, 0.1634], ["Si", 0.3333, 0.5, 0.1634], ["Si", 0.5, 0.8333, 0.1634], ["Si", 0.5, 0.3333, 0.1634], ["Si", 0.6667, 0.6667, 0.1634], ["Si", 0.8333, 0.0, 0.1634], ["Si", 0.6667, 0.1667, 0.1634], ["Si", 0.8333, 0.5, 0.1634], ["Si", 0.0, 0.8333, 0.1634], ["Si", 0.0, 0.3333, 0.1634], ["C", 1.0, 0.5, 0.1769], ["C", 0.1667, 0.8333, 0.1769], ["C", 0.0, 0.0, 0.1769], ["C", 0.1667, 0.3333, 0.1769], ["C", 0.3333, 0.6667, 0.1769], ["C", 0.3333, 0.1667, 0.1769], ["C", 0.5, 0.5, 0.1769], ["C", 0.6667, 0.8333, 0.1769], ["C", 0.5, 1.0, 0.1769], ["C", 0.6667, 0.3333, 0.1769], ["C", 0.8333, 0.6667, 0.1769], ["C", 0.8333, 0.1667, 0.1769], ["Si", 1.0, 0.5, 0.2178], ["Si", 0.1667, 0.8333, 0.2178], ["Si", 0.0, 0.0, 0.2178], ["Si", 0.1667, 0.3333, 0.2178], ["Si", 0.3333, 0.6667, 0.2178], ["Si", 0.3333, 0.1667, 0.2178], ["Si", 0.5, 0.5, 0.2178], ["Si", 0.6667, 0.8333, 0.2178], ["Si", 0.5, 1.0, 0.2178], ["Si", 0.6667, 0.3333, 0.2178], ["Si", 0.8333, 0.6667, 0.2178], ["Si", 0.8333, 0.1667, 0.2178], ["C", 0.1667, 0.6667, 0.2315], ["C", 0.3333, 0.0, 0.2315], ["C", 0.1667, 0.1667, 0.2315], ["C", 0.3333, 0.5, 0.2315], ["C", 0.5, 0.8333, 0.2315], ["C", 0.5, 0.3333, 0.2315], ["C", 0.6667, 0.6667, 0.2315], ["C", 0.8333, 0.0, 0.2315], ["C", 0.6667, 0.1667, 0.2315], ["C", 0.8333, 0.5, 0.2315], ["C", 0.0, 0.8333, 0.2315], ["C", 0.0, 0.3333, 0.2315], ["H", 0.1667, 0.6667, 0.2546], ["H", 0.3333, 0.0, 0.2546], ["H", 0.1667, 0.1667, 0.2546], ["H", 0.3333, 0.5, 0.2546], ["H", 0.5, 0.8333, 0.2546], ["H", 0.5, 0.3333, 0.2546], ["H", 0.6667, 0.6667, 0.2546], ["H", 0.8333, 0.0, 0.2546], ["H", 0.6667, 0.1667, 0.2546], ["H", 0.8333, 0.5, 0.2546], ["H", 0.0, 0.8333, 0.2546], ["H", 0.0, 0.3333, 0.2546], ["La", 0.206, 0.2716, 0.7862], ["O", 0.6871, 0.1682, 0.9063], ["O", 0.8585, 0.7763, 0.838], ["O", 0.0275, 0.0579, 0.8112], ["O", 0.5435, 0.5136, 0.6284], ["La", 0.5252, 0.6819, 0.7349], ["La", 0.0469, 0.652, 0.6629], ["O", 0.1405, 0.6924, 0.8231], ["O", 0.3318, 0.8939, 0.7865], ["O", 0.1979, 0.2532, 0.8725], ["La", 0.4896, 0.7666, 0.9311], ["La", 0.1122, 0.8883, 0.7983], ["O", 0.3247, 0.1735, 0.965], ["O", 0.3293, 0.4126, 0.7446], ["O", 0.2336, 0.4745, 0.8148], ["O", 0.854, 0.6723, 0.6284], ["O", 0.3531, 0.872, 0.9109], ["La", 0.6938, 0.292, 0.6564], ["O", 0.0157, 0.0013, 0.6292], ["O", 0.7907, 0.9381, 0.6946], ["O", 0.9998, 0.7635, 0.7569], ["O", 0.4347, 0.2849, 0.9103], ["La", 0.6407, 0.4922, 0.9268], ["O", 0.2182, 0.9894, 0.8541], ["La", 0.8852, 0.2559, 0.9398], ["O", 0.9721, 0.4767, 0.6283], ["La", 0.6094, 0.6987, 0.8598], ["O", 0.6314, 0.2726, 0.747], ["O", 0.8487, 0.2521, 0.6925], ["O", 0.1761, 0.2422, 0.6882], ["La", 0.1102, 0.6815, 0.9308], ["O", 0.2798, 0.8447, 0.6825], ["La", 0.241, 0.0285, 0.6611], ["O", 0.8837, 0.3555, 0.8554], ["La", 0.7676, 0.9486, 0.802], ["O", 0.0049, 0.0039, 0.9655], ["O", 0.5006, 0.025, 0.6301], ["O", 0.6386, 0.5508, 0.7247], ["Zr", 0.3001, 0.6783, 0.7991], ["O", 0.397, 0.6524, 0.8815], ["La", 0.3238, 0.8494, 0.8616], ["O", 0.2874, 0.6401, 0.7571], ["O", 0.7079, 0.1061, 0.7871], ["Zr", 0.7245, 0.1593, 0.8645], ["O", 0.0045, 0.8411, 0.6897], ["La", 0.9025, 0.5988, 0.8562], ["O", 0.9599, 0.7829, 0.9064], ["La", 0.4392, 0.289, 0.7245], ["O", 0.7504, 0.877, 0.7556], ["O", 0.1728, 0.8397, 0.6278], ["O", 0.4978, 0.5109, 0.9625], ["O", 0.0699, 0.5825, 0.7138], ["La", 0.447, 0.0947, 0.9341], ["La", 0.7301, 0.0936, 0.7319], ["La", 0.1501, 0.451, 0.8651], ["O", 0.3118, 0.6605, 0.9642], ["O", 0.6621, 0.3204, 0.9626], ["O", 0.9469, 0.0557, 0.9133], ["O", 0.1068, 0.6459, 0.8811], ["La", 0.1252, 0.3923, 0.7204], ["La", 0.4874, 0.8518, 0.6653], ["O", 0.3428, 0.2081, 0.6271], ["O", 0.8371, 0.6769, 0.9628], ["O", 0.536, 0.1153, 0.8473], ["O", 0.1318, 0.319, 0.9666], ["La", 0.2486, 0.8155, 0.7317], ["O", 0.0781, 0.3838, 0.9127], ["La", 0.3365, 0.4354, 0.6535], ["La", 0.4144, 0.26, 0.8579], ["O", 0.1312, 0.3149, 0.6273], ["La", 0.8334, 0.5239, 0.7306], ["O", 0.7977, 0.5129, 0.6809], ["O", 0.2371, 0.0801, 0.7544], ["O", 0.5276, 0.9899, 0.9658], ["O", 0.471, 0.6353, 0.6855], ["La", 0.939, 0.1237, 0.6605], ["La", 0.0081, 0.0046, 0.8642], ["O", 0.1843, 0.8573, 0.9647], ["O", 0.7608, 0.9947, 0.8566], ["La", 0.9771, 0.9551, 0.7296], ["Zr", 0.8703, 0.8618, 0.934], ["O", 0.9824, 0.4855, 0.9647], ["O", 0.809, 0.1727, 0.6279], ["O", 0.694, 0.8484, 0.9641], ["O", 0.6482, 0.5006, 0.8712], ["O", 0.3303, 0.6562, 0.6314], ["O", 0.6736, 0.8395, 0.6312], ["La", 0.7415, 0.7082, 0.6671], ["La", 0.2, 0.243, 0.9275], ["O", 0.4027, 0.2664, 0.8088], ["O", 0.4769, 0.1973, 0.6832], ["O", 0.6749, 0.7311, 0.9111], ["O", 0.5034, 0.8939, 0.7217], ["O", 0.4971, 0.7709, 0.8188], ["La", 0.5143, 0.1385, 0.7897], ["O", 0.9958, 0.1969, 0.7482]]}, "structure_after_r2scan": {"lattice_angstrom": [[9.228, 5.328, 0.0], [-9.228, 5.328, 0.0], [0.0, 0.0, 46.231]], "sites_fractional": [["Si", 0.9954, 0.4934, 0.5933], ["Si", 0.1676, 0.8343, 0.5926], ["Si", 0.0041, 0.9993, 0.5934], ["Si", 0.1594, 0.3283, 0.5926], ["Si", 0.3322, 0.6638, 0.5958], ["Si", 0.3326, 0.1724, 0.5919], ["Si", 0.5138, 0.5063, 0.593], ["Si", 0.6695, 0.8354, 0.5954], ["Si", 0.4969, 0.0026, 0.595], ["Si", 0.667, 0.3349, 0.5829], ["Si", 0.8392, 0.6713, 0.5932], ["Si", 0.8328, 0.1668, 0.5927], ["C", 0.1656, 0.6635, 0.5805], ["C", 0.3341, 0.0036, 0.5795], ["C", 0.1655, 0.1669, 0.5783], ["C", 0.3362, 0.4982, 0.5814], ["C", 0.4996, 0.8344, 0.5817], ["C", 0.5013, 0.336, 0.5777], ["C", 0.6727, 0.6727, 0.5793], ["C", 0.8347, 0.0004, 0.5802], ["C", 0.6651, 0.1657, 0.579], ["C", 0.8343, 0.5022, 0.5784], ["C", 0.0025, 0.8341, 0.5785], ["C", 0.9973, 0.3319, 0.5783], ["Si", 0.1669, 0.6656, 0.5392], ["Si", 0.333, 1.0, 0.5388], ["Si", 0.1656, 0.1659, 0.5383], ["Si", 0.3341, 0.5001, 0.5395], ["Si", 0.4993, 0.833, 0.5398], ["Si", 0.4992, 0.3337, 0.5369], ["Si", 0.6679, 0.6688, 0.5388], ["Si", 0.834, 0.9997, 0.5391], ["Si", 0.666, 0.1653, 0.5375], ["Si", 0.8343, 0.5014, 0.5373], ["Si", 0.0002, 0.8339, 0.5384], ["Si", 0.0, 0.3329, 0.5382], ["C", 0.1667, 0.5, 0.5248], ["C", 0.3333, 0.8333, 0.5248], ["C", 0.1667, 1.0, 0.5248], ["C", 0.3333, 0.3333, 0.5248], ["C", 0.5, 0.6667, 0.5248], ["C", 0.5, 0.1667, 0.5248], ["C", 0.6667, 0.5, 0.5248], ["C", 0.8333, 0.8333, 0.5248], ["C", 0.6667, 1.0, 0.5248], ["C", 0.8333, 0.3333, 0.5248], ["C", 0.0, 0.6667, 0.5248], ["C", 0.0, 0.1667, 0.5248], ["Si", 0.1667, 0.5, 0.4838], ["Si", 0.3333, 0.8333, 0.4838], ["Si", 0.1667, 1.0, 0.4838], ["Si", 0.3333, 0.3333, 0.4838], ["Si", 0.5, 0.6667, 0.4838], ["Si", 0.5, 0.1667, 0.4838], ["Si", 0.6667, 0.5, 0.4838], ["Si", 0.8333, 0.8333, 0.4838], ["Si", 0.6667, 1.0, 0.4838], ["Si", 0.8333, 0.3333, 0.4838], ["Si", 0.0, 0.6667, 0.4838], ["Si", 0.0, 0.1667, 0.4838], ["C", 0.1667, 0.6667, 0.4702], ["C", 0.3333, 0.0, 0.4702], ["C", 0.1667, 0.1667, 0.4702], ["C", 0.3333, 0.5, 0.4702], ["C", 0.5, 0.8333, 0.4702], ["C", 0.5, 0.3333, 0.4702], ["C", 0.6667, 0.6667, 0.4702], ["C", 0.8333, 0.0, 0.4702], ["C", 0.6667, 0.1667, 0.4702], ["C", 0.8333, 0.5, 0.4702], ["C", 0.0, 0.8333, 0.4702], ["C", 0.0, 0.3333, 0.4702], ["Si", 0.1667, 0.6667, 0.4294], ["Si", 0.3333, 0.0, 0.4294], ["Si", 0.1667, 0.1667, 0.4294], ["Si", 0.3333, 0.5, 0.4294], ["Si", 0.5, 0.8333, 0.4294], ["Si", 0.5, 0.3333, 0.4294], ["Si", 0.6667, 0.6667, 0.4294], ["Si", 0.8333, 0.0, 0.4294], ["Si", 0.6667, 0.1667, 0.4294], ["Si", 0.8333, 0.5, 0.4294], ["Si", 0.0, 0.8333, 0.4294], ["Si", 0.0, 0.3333, 0.4294], ["C", 1.0, 0.5, 0.4159], ["C", 0.1667, 0.8333, 0.4159], ["C", 0.0, 0.0, 0.4159], ["C", 0.1667, 0.3333, 0.4159], ["C", 0.3333, 0.6667, 0.4159], ["C", 0.3333, 0.1667, 0.4159], ["C", 0.5, 0.5, 0.4159], ["C", 0.6667, 0.8333, 0.4159], ["C", 0.5, 1.0, 0.4159], ["C", 0.6667, 0.3333, 0.4159], ["C", 0.8333, 0.6667, 0.4159], ["C", 0.8333, 0.1667, 0.4159], ["Si", 1.0, 0.5, 0.3749], ["Si", 0.1667, 0.8333, 0.3749], ["Si", 0.0, 0.0, 0.3749], ["Si", 0.1667, 0.3333, 0.3749], ["Si", 0.3333, 0.6667, 0.3749], ["Si", 0.3333, 0.1667, 0.3749], ["Si", 0.5, 0.5, 0.3749], ["Si", 0.6667, 0.8333, 0.3749], ["Si", 0.5, 1.0, 0.3749], ["Si", 0.6667, 0.3333, 0.3749], ["Si", 0.8333, 0.6667, 0.3749], ["Si", 0.8333, 0.1667, 0.3749], ["C", 0.1667, 0.6667, 0.3613], ["C", 0.3333, 0.0, 0.3613], ["C", 0.1667, 0.1667, 0.3613], ["C", 0.3333, 0.5, 0.3613], ["C", 0.5, 0.8333, 0.3613], ["C", 0.5, 0.3333, 0.3613], ["C", 0.6667, 0.6667, 0.3613], ["C", 0.8333, 0.0, 0.3613], ["C", 0.6667, 0.1667, 0.3613], ["C", 0.8333, 0.5, 0.3613], ["C", 0.0, 0.8333, 0.3613], ["C", 0.0, 0.3333, 0.3613], ["H", 0.1667, 0.6667, 0.3381], ["H", 0.3333, 0.0, 0.3381], ["H", 0.1667, 0.1667, 0.3381], ["H", 0.3333, 0.5, 0.3381], ["H", 0.5, 0.8333, 0.3381], ["H", 0.5, 0.3333, 0.3381], ["H", 0.6667, 0.6667, 0.3381], ["H", 0.8333, 0.0, 0.3381], ["H", 0.6667, 0.1667, 0.3381], ["H", 0.8333, 0.5, 0.3381], ["H", 0.0, 0.8333, 0.3381], ["H", 0.0, 0.3333, 0.3381], ["Si", 0.9946, 0.4984, 1.0], ["Si", 0.1681, 0.8382, 0.9988], ["Si", 0.0013, 0.0018, 0.9994], ["Si", 0.1631, 0.3296, 0.9995], ["Si", 0.3264, 0.6619, 0.9991], ["Si", 0.3318, 0.1672, 0.9996], ["Si", 0.4984, 0.5018, 0.9974], ["Si", 0.6694, 0.8315, 0.9991], ["Si", 0.5048, 0.9933, 0.0004], ["Si", 0.6644, 0.3325, 0.9984], ["Si", 0.8326, 0.6665, 0.0002], ["Si", 0.8317, 0.1648, 0.0108], ["C", 0.1627, 0.6664, 0.0128], ["C", 0.338, 0.001, 0.0128], ["C", 0.1655, 0.1657, 0.0138], ["C", 0.3301, 0.4973, 0.0125], ["C", 0.4991, 0.8262, 0.0133], ["C", 0.4998, 0.3349, 0.0123], ["C", 0.6657, 0.6655, 0.0133], ["C", 0.8331, 0.9983, 0.0143], ["C", 0.6649, 0.1666, 0.0143], ["C", 0.8298, 0.4981, 0.0133], ["C", 1.0, 0.8348, 0.0132], ["C", 0.999, 0.3338, 0.0145], ["Si", 0.1657, 0.6671, 0.0538], ["Si", 0.3339, 0.9997, 0.0538], ["Si", 0.1671, 0.1664, 0.0543], ["Si", 0.3334, 0.4993, 0.0536], ["Si", 0.499, 0.8307, 0.0541], ["Si", 0.5003, 0.3346, 0.0535], ["Si", 0.6654, 0.6657, 0.0539], ["Si", 0.8332, 0.9984, 0.0556], ["Si", 0.6652, 0.1671, 0.0556], ["Si", 0.8323, 0.5001, 0.0541], ["Si", 0.0006, 0.8338, 0.054], ["Si", 0.0009, 0.3345, 0.0557], ["C", 0.1667, 0.5, 0.068], ["C", 0.3333, 0.8333, 0.068], ["C", 0.1667, 1.0, 0.068], ["C", 0.3333, 0.3333, 0.068], ["C", 0.5, 0.6667, 0.068], ["C", 0.5, 0.1667, 0.068], ["C", 0.6667, 0.5, 0.068], ["C", 0.8333, 0.8333, 0.068], ["C", 0.6667, 1.0, 0.068], ["C", 0.8333, 0.3333, 0.068], ["C", 0.0, 0.6667, 0.068], ["C", 0.0, 0.1667, 0.068], ["Si", 0.1667, 0.5, 0.1089], ["Si", 0.3333, 0.8333, 0.1089], ["Si", 0.1667, 1.0, 0.1089], ["Si", 0.3333, 0.3333, 0.1089], ["Si", 0.5, 0.6667, 0.1089], ["Si", 0.5, 0.1667, 0.1089], ["Si", 0.6667, 0.5, 0.1089], ["Si", 0.8333, 0.8333, 0.1089], ["Si", 0.6667, 1.0, 0.1089], ["Si", 0.8333, 0.3333, 0.1089], ["Si", 0.0, 0.6667, 0.1089], ["Si", 0.0, 0.1667, 0.1089], ["C", 0.1667, 0.6667, 0.1226], ["C", 0.3333, 0.0, 0.1226], ["C", 0.1667, 0.1667, 0.1226], ["C", 0.3333, 0.5, 0.1226], ["C", 0.5, 0.8333, 0.1226], ["C", 0.5, 0.3333, 0.1226], ["C", 0.6667, 0.6667, 0.1226], ["C", 0.8333, 0.0, 0.1226], ["C", 0.6667, 0.1667, 0.1226], ["C", 0.8333, 0.5, 0.1226], ["C", 0.0, 0.8333, 0.1226], ["C", 0.0, 0.3333, 0.1226], ["Si", 0.1667, 0.6667, 0.1634], ["Si", 0.3333, 0.0, 0.1634], ["Si", 0.1667, 0.1667, 0.1634], ["Si", 0.3333, 0.5, 0.1634], ["Si", 0.5, 0.8333, 0.1634], ["Si", 0.5, 0.3333, 0.1634], ["Si", 0.6667, 0.6667, 0.1634], ["Si", 0.8333, 0.0, 0.1634], ["Si", 0.6667, 0.1667, 0.1634], ["Si", 0.8333, 0.5, 0.1634], ["Si", 0.0, 0.8333, 0.1634], ["Si", 0.0, 0.3333, 0.1634], ["C", 1.0, 0.5, 0.1769], ["C", 0.1667, 0.8333, 0.1769], ["C", 0.0, 0.0, 0.1769], ["C", 0.1667, 0.3333, 0.1769], ["C", 0.3333, 0.6667, 0.1769], ["C", 0.3333, 0.1667, 0.1769], ["C", 0.5, 0.5, 0.1769], ["C", 0.6667, 0.8333, 0.1769], ["C", 0.5, 1.0, 0.1769], ["C", 0.6667, 0.3333, 0.1769], ["C", 0.8333, 0.6667, 0.1769], ["C", 0.8333, 0.1667, 0.1769], ["Si", 1.0, 0.5, 0.2178], ["Si", 0.1667, 0.8333, 0.2178], ["Si", 0.0, 0.0, 0.2178], ["Si", 0.1667, 0.3333, 0.2178], ["Si", 0.3333, 0.6667, 0.2178], ["Si", 0.3333, 0.1667, 0.2178], ["Si", 0.5, 0.5, 0.2178], ["Si", 0.6667, 0.8333, 0.2178], ["Si", 0.5, 1.0, 0.2178], ["Si", 0.6667, 0.3333, 0.2178], ["Si", 0.8333, 0.6667, 0.2178], ["Si", 0.8333, 0.1667, 0.2178], ["C", 0.1667, 0.6667, 0.2315], ["C", 0.3333, 0.0, 0.2315], ["C", 0.1667, 0.1667, 0.2315], ["C", 0.3333, 0.5, 0.2315], ["C", 0.5, 0.8333, 0.2315], ["C", 0.5, 0.3333, 0.2315], ["C", 0.6667, 0.6667, 0.2315], ["C", 0.8333, 0.0, 0.2315], ["C", 0.6667, 0.1667, 0.2315], ["C", 0.8333, 0.5, 0.2315], ["C", 0.0, 0.8333, 0.2315], ["C", 0.0, 0.3333, 0.2315], ["H", 0.1667, 0.6667, 0.2546], ["H", 0.3333, 0.0, 0.2546], ["H", 0.1667, 0.1667, 0.2546], ["H", 0.3333, 0.5, 0.2546], ["H", 0.5, 0.8333, 0.2546], ["H", 0.5, 0.3333, 0.2546], ["H", 0.6667, 0.6667, 0.2546], ["H", 0.8333, 0.0, 0.2546], ["H", 0.6667, 0.1667, 0.2546], ["H", 0.8333, 0.5, 0.2546], ["H", 0.0, 0.8333, 0.2546], ["H", 0.0, 0.3333, 0.2546], ["La", 0.2197, 0.2507, 0.7858], ["O", 0.686, 0.1493, 0.9094], ["O", 0.8692, 0.7554, 0.8386], ["O", 0.0317, 0.0281, 0.8059], ["O", 0.5466, 0.5084, 0.6277], ["La", 0.5351, 0.6716, 0.7348], ["La", 0.0582, 0.6509, 0.6621], ["O", 0.1497, 0.6597, 0.8253], ["O", 0.329, 0.8643, 0.7881], ["O", 0.2062, 0.2427, 0.8694], ["La", 0.497, 0.7575, 0.9311], ["La", 0.1001, 0.8431, 0.7999], ["O", 0.3234, 0.1678, 0.9648], ["O", 0.3419, 0.4002, 0.7452], ["O", 0.232, 0.4472, 0.814], ["O", 0.8555, 0.6688, 0.6278], ["O", 0.356, 0.8593, 0.9111], ["La", 0.7098, 0.289, 0.6563], ["O", 0.0162, 0.9994, 0.6284], ["O", 0.7914, 0.9256, 0.6942], ["O", 0.0058, 0.7449, 0.7554], ["O", 0.4324, 0.2651, 0.9098], ["La", 0.6419, 0.4782, 0.9268], ["O", 0.2184, 0.9654, 0.8501], ["La", 0.8735, 0.2397, 0.9441], ["O", 0.9645, 0.4707, 0.6277], ["La", 0.6147, 0.6861, 0.859], ["O", 0.6418, 0.261, 0.746], ["O", 0.8368, 0.2363, 0.6907], ["O", 0.1818, 0.2311, 0.6874], ["La", 0.1155, 0.6677, 0.9316], ["O", 0.2904, 0.8464, 0.6824], ["La", 0.2507, 0.0287, 0.661], ["O", 0.8798, 0.34, 0.8548], ["La", 0.7691, 0.9346, 0.8009], ["O", 0.9887, 0.0051, 0.9643], ["O", 0.5028, 0.0221, 0.6301], ["O", 0.653, 0.5469, 0.7228], ["Zr", 0.3066, 0.6544, 0.7988], ["O", 0.4036, 0.6385, 0.8816], ["La", 0.3267, 0.8313, 0.8615], ["O", 0.2894, 0.6198, 0.7567], ["O", 0.705, 0.0851, 0.7847], ["Zr", 0.7314, 0.1457, 0.8675], ["O", 0.0122, 0.8394, 0.6883], ["La", 0.8968, 0.5767, 0.8617], ["O", 0.8976, 0.6589, 0.9117], ["La", 0.4534, 0.2808, 0.7238], ["O", 0.7582, 0.8615, 0.7552], ["O", 0.1743, 0.84, 0.6274], ["O", 0.5018, 0.5133, 0.962], ["O", 0.0809, 0.5698, 0.7117], ["La", 0.4413, 0.0787, 0.9345], ["La", 0.7375, 0.0812, 0.7316], ["La", 0.1473, 0.4321, 0.863], ["O", 0.3137, 0.6598, 0.964], ["O", 0.6632, 0.3161, 0.963], ["O", 0.0301, 0.9767, 0.9094], ["O", 0.1145, 0.6212, 0.8833], ["La", 0.1428, 0.3865, 0.7214], ["La", 0.4939, 0.8436, 0.665], ["O", 0.3428, 0.2052, 0.6261], ["O", 0.8342, 0.6674, 0.965], ["O", 0.5422, 0.0935, 0.8496], ["O", 0.1316, 0.3157, 0.9652], ["La", 0.2577, 0.805, 0.7318], ["O", 0.0178, 0.2911, 0.9083], ["La", 0.3423, 0.4221, 0.6537], ["La", 0.4244, 0.2448, 0.8576], ["O", 0.1358, 0.3158, 0.6275], ["La", 0.8433, 0.5111, 0.7296], ["O", 0.8123, 0.5112, 0.68], ["O", 0.2672, 0.067, 0.7525], ["O", 0.5404, 0.9925, 0.9662], ["O", 0.47, 0.623, 0.6857], ["La", 0.9435, 0.1143, 0.6607], ["La", 0.0201, 0.0002, 0.8594], ["O", 0.1741, 0.8532, 0.9638], ["O", 0.7734, 0.9874, 0.8567], ["La", 0.9856, 0.9421, 0.7298], ["Zr", 0.8758, 0.8275, 0.9347], ["O", 0.9801, 0.4759, 0.9649], ["O", 0.8137, 0.1659, 0.6275], ["O", 0.6967, 0.8427, 0.9641], ["O", 0.6385, 0.4826, 0.8709], ["O", 0.3296, 0.6534, 0.6314], ["O", 0.6743, 0.834, 0.6309], ["La", 0.746, 0.6992, 0.6673], ["La", 0.1925, 0.2146, 0.9267], ["O", 0.4196, 0.2561, 0.8081], ["O", 0.4858, 0.2126, 0.6799], ["O", 0.6943, 0.7429, 0.9101], ["O", 0.5094, 0.8832, 0.7221], ["O", 0.5091, 0.7412, 0.8159], ["La", 0.5079, 0.1141, 0.7875], ["O", 0.0065, 0.1812, 0.7464]]}, "definitions": "The barrier for holes is the channel's valence edge less the insulator's, and that for electrons is the insulator's conduction edge less the channel's. By our own rule, the glass's valence edge passes over one filled level for every 20 anions, which in oxides usually puts it 0.2 to 0.7 eV under the highest, and with nitrogen can put it further. Its conduction edge passes over up to as many empty levels that are spread over fewer than ten atoms.", "run_times": ["r²SCAN and HSE06 on the channel's crystal (8 atoms): 8 s on 16 vCPUs (Intel Xeon).", "melt, quench and vibrations of the glass with PET-MAD, 6 runs (92 atoms): 1,346 to 2,226 s each on 4 vCPUs (AMD EPYC).", "r²SCAN relaxation of the glass in the DFT code, 6 runs (92 atoms): 296 to 988 s each on 16 vCPUs (AMD EPYC, Intel Xeon).", "levels of the glass in the DFT code, once with HSE06 and twice with dielectric-dependent PBE0, 6 runs (92 atoms): 270 to 587 s each on 16 vCPUs (AMD EPYC, Intel Xeon).", "melt and quench of the insulator on the channel with PET-MAD, 10 runs (264 atoms): 1,138 to 2,673 s each on 16 vCPUs (AMD EPYC).", "r²SCAN relaxation of the stack in the DFT code, 10 runs (360 atoms): 321 to 1,353 s each on 16 vCPUs (Intel Xeon)."]}